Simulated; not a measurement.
{"conductor": "Ru2Si (space group Pnma)", "space_group": "Pnma (62)", "shape": "a free-standing wire along [100]", "atoms_in_the_bare_cut's_repeat": "Ru4Si2", "nominal_diameter_nm_at_r²SCAN's_lattice": 0.43, "series": ["The wires of Ru2Si (space group Pnma) along [100]"], "about": "The ballistic conductance counts the channels that are open along the current, with the atoms at rest. It's the most that this perfect periodic structure could pass, with ideal contacts, and isn't a resistivity: a real line conducts far less once it's longer than a mean free path, and roughness can scatter its surface's states most.", "method": "Plane-wave PAW DFT in VASP, in r²SCAN, PBEsol and RPBE, at 450 eV, with the datasets Si and Ru_pv, about 11 Å of vacuum and no dipole correction. The structure is r²SCAN's, and in PBEsol and RPBE it's scaled evenly to that method's own bulk volume, without being relaxed again. The self-consistent run, which gives the work function, has a Gaussian smearing of 0.06 eV, and k-points that span 60 Å or more. In its fixed potential we took the bands and their slopes at 52 k-points in r²SCAN, on a mesh that is 6 times as fine near the Fermi level. Our own script then continued each level linearly across its cell of that mesh, found the chemical potential at 300 K, and averaged the number of open channels over the electrons' energies. The bulk's values are calculated likewise, along the same direction. The nominal diameter and cross-section are those of a cylinder that holds the conductor's atoms at the bulk's mean volume for an atom. The excess energy is at 0 K, over as much of the bulk crystal as its atoms make. 1 fΩ m² is 10⁻¹⁵ Ω m², and one quantum is 77.5 µS.", "structure_found_by": "Of the round cuts of about this diameter through the crystal, we took the one that breaks the fewest bonds for its girth and keeps near the formula, by a count of bonds and not by DFT. It keeps r²SCAN's bulk lattice along its axis, in the shortest repeat. PBEsol relaxed all its atoms, both as cut and from a shaken start with no symmetry. The shaken one ended no lower, to within 4 meV, so r²SCAN then relaxed the other. Longer repeats and other packings weren't searched, so it needn't be the lowest form, and a real wire might reconstruct or break up. r²SCAN's relaxation has 0.1 eV of smearing, and k-points that span 80 Å or more. With those it also tried a start with parallel moments and one with mixed signs. The cell is 0.306 eV lower with moments, so it was relaxed again with them, and the other methods start from those. Each method's final run also started from larger moments, whose state is taken, with no further relaxation, if it's over 3 meV lower. r²SCAN was also searched again with its final run's settings, from parallel and mixed moments, and the lowest settled state is taken if it's over 3 meV lower, in that method alone and with no further relaxation. Another magnetic order may be lower still.", "tests": "Our sums gave free electrons' exact conductance within 1% in one, two and three dimensions, but they can miscount at a node or a small gap, usually upwards, unless the mesh there is very fine. Several metals' bulk conductances are within about 1% of those that a second code, our DFT code, gave by another method, and CoSi's and CuAl2's within 3%. A finer mesh moved most tested bulks' by at most about 1%. In six wires, of Cu, Ru, Mo, NiAl, CoSi and NbAs, a cutoff of 600 eV, 5 Å more vacuum or denser k-points in the self-consistent run moved r²SCAN's conductance by at most 1.3%, its excess energy by 0.2% and its work function by 0.09 eV (2%). Two other settings matter more. ", "lab_check": "The conductance hasn't been checked against measurements. The work functions missed our check, on 24 clean faces of ten elements, in films of 1.5 nm or more, against Derry, Kern and Worth's recommended values (as arXiv:1902.07811 quotes them). On average r²SCAN's were 0.28 eV (5.9%) off, PBEsol's 0.20 eV (4.2%) and RPBE's 0.41 eV (8.7%), mostly too low, where our mark was 5%. Their changes between faces were 38 to 43% off, against a mark of 35%, though about 89% had the right sign.", "doubts": ["Some of these results are doubtful; see the notes after them."], "results": {"r²SCAN": {"ballistic_conductance_along": {"[100]": {"in_quanta_of_2e2_over_h": 1.46, "per_area_of_the_cross_section_per_fOhm_m2": 0.764, "the_bulk's_per_fOhm_m2": 0.501, "over_the_bulk's": 1.52, "quanta_with_the_chemical_potential_shifted_by_eV": {"-0.2": 2.16, "-0.1": 1.54, "+0.1": 1.12, "+0.2": 1.06}, "percent_in_the_up_spin": 66, "conductivity_over_the_bulk's_if_all_states_had_one_lifetime": 3.28}}, "density_of_states_at_the_chemical_potential_per_eV_and_atom_of_the_conductor": 0.381, "the_bulk's_density_of_states": 0.721, "work_function_eV": 4.41, "excess_energy_eV_per_atom": 2.03, "excess_energy_per_nominal_surface_J_m2": 2.71, "moments_in_the_atoms'_spheres_muB": {"least": -0.03, "most": 1.4, "sum": 2.9}}, "PBEsol": {"lengths_scaled_by": 0.9958, "ballistic_conductance_along": {"[100]": {"in_quanta_of_2e2_over_h": 1.68, "per_area_of_the_cross_section_per_fOhm_m2": 0.886, "the_bulk's_per_fOhm_m2": 0.515, "over_the_bulk's": 1.72, "quanta_with_the_chemical_potential_shifted_by_eV": {"-0.2": 2.98, "-0.1": 1.67, "+0.1": 1.52, "+0.2": 1.63}, "percent_in_the_up_spin": 58, "conductivity_over_the_bulk's_if_all_states_had_one_lifetime": 2.7}}, "density_of_states_at_the_chemical_potential_per_eV_and_atom_of_the_conductor": 1.01, "the_bulk's_density_of_states": 0.737, "work_function_eV": 4.55, "excess_energy_eV_per_atom": 2.217, "excess_energy_per_nominal_surface_J_m2": 2.99, "moments_in_the_atoms'_spheres_muB": {"least": -0.02, "most": 0.93, "sum": 2.1}}, "RPBE": {"lengths_scaled_by": 1.0103, "ballistic_conductance_along": {"[100]": {"in_quanta_of_2e2_over_h": 1.67, "per_area_of_the_cross_section_per_fOhm_m2": 0.857, "the_bulk's_per_fOhm_m2": 0.5, "over_the_bulk's": 1.71, "quanta_with_the_chemical_potential_shifted_by_eV": {"-0.2": 2.9, "-0.1": 1.86, "+0.1": 1.46, "+0.2": 1.67}, "percent_in_the_up_spin": 60, "conductivity_over_the_bulk's_if_all_states_had_one_lifetime": 3.32}}, "density_of_states_at_the_chemical_potential_per_eV_and_atom_of_the_conductor": 0.887, "the_bulk's_density_of_states": 0.802, "work_function_eV": 4.32, "excess_energy_eV_per_atom": 1.77, "excess_energy_per_nominal_surface_J_m2": 2.32, "moments_in_the_atoms'_spheres_muB": {"least": -0.02, "most": 1.06, "sum": 2.42}}, "PBEsol+SOC": {"no_result": "It's magnetic in PBEsol, and we added spin–orbit coupling only where there are no moments."}}, "agreement_on_the_conductance_per_area": {"[100]": {"range_across_methods_as_percent_of_their_mean": 15, "it_is": "above the bulk's in every method"}}, "inside_the_wire": {"about": "In r²SCAN. The shares of the conductance along [100] weigh each state by its projections on the atoms' spheres, which favour d orbitals.", "a_bond_joins_atoms_of_the_ideal_cut_within_A": 2.94, "percent_of_the_bulk's_bonds_lost": 56, "mean_change_in_a_bond's_length_percent": -4.2, "widest_distance_across_between_nuclei_A": 2.4, "percent_of_atoms_that_lost_a_bond": 100, "percent_of_the_conductance_on_those": 100}, "structure_in_r²SCAN": {"repeat_A": [[5.2693, 0.0, 0.0]], "currents'_directions": {"[100]": [1.0, 0.0, 0.0]}, "atoms_A": [["Si", 1.57, 4.9, 6.304], ["Ru", 4.331, 4.807, 6.183], ["Ru", 2.661, 3.017, 7.154], ["Ru", 0.987, 2.973, 5.118], ["Si", 3.748, 2.822, 5.096], ["Ru", 0.025, 2.933, 7.297]], "their_moments_muB": [-0.03, 0.76, 0.02, 0.76, -0.03, 1.45]}, "notes_on_the_results": {"doubts": ["It has moments in r²SCAN, unlike the bulk in these runs. r²SCAN tends to overestimate a metal's moments, so they may be too large or spurious."]}, "run_times": ["r²SCAN relaxation of a bulk crystal, in VASP, 2 runs (12 atoms): 245 to 677 s each on 16 vCPUs (AMD EPYC).", "r²SCAN bands of a bulk crystal, in VASP (12 atoms): 1,125 s on 32 vCPUs (AMD EPYC).", "PBEsol relaxation of a bulk crystal, in VASP, which ended unfinished (12 atoms): 530 s on 16 vCPUs (Intel Xeon).", "PBEsol relaxation of a bulk crystal, in VASP (12 atoms): 168 s on 16 vCPUs (AMD EPYC).", "PBEsol bands of a bulk crystal, in VASP (12 atoms): 835 s on 32 vCPUs (AMD EPYC).", "RPBE relaxation of a bulk crystal, in VASP, 2 runs (12 atoms): 125 to 547 s each on 16 vCPUs (AMD EPYC, Intel Xeon).", "RPBE bands of a bulk crystal, in VASP (12 atoms): 898 s on 32 vCPUs (Intel Xeon).", "PBEsol bands with spin–orbit coupling of a bulk crystal, in VASP (12 atoms): 3,852 s on 32 vCPUs (AMD EPYC).", "PBEsol relaxation of a wire, in VASP, 2 runs (6 atoms): 101 to 118 s each on 16 vCPUs (AMD EPYC).", "r²SCAN relaxation of a wire, in VASP, 2 runs (6 atoms): 198 to 304 s each on 16 vCPUs (Intel Xeon).", "r²SCAN single point of a wire, in VASP, 5 runs (6 atoms): 191 to 830 s each on 16 vCPUs (AMD EPYC).", "r²SCAN relaxation of a wire, in VASP, which ended unfinished (6 atoms): 538 s on 16 vCPUs (Intel Xeon).", "r²SCAN bands of a wire, in VASP (6 atoms): 663 s on 16 vCPUs (AMD EPYC).", "r²SCAN single point of a bulk crystal, in VASP (12 atoms): 686 s on 16 vCPUs (AMD EPYC).", "PBEsol bands of a wire, in VASP (6 atoms): 349 s on 16 vCPUs (AMD EPYC).", "PBEsol single point of a wire, in VASP (6 atoms): 82 s on 16 vCPUs (Intel Xeon).", "PBEsol single point of a bulk crystal, in VASP (12 atoms): 417 s on 16 vCPUs (AMD EPYC).", "RPBE bands of a wire, in VASP (6 atoms): 397 s on 16 vCPUs (AMD EPYC).", "RPBE single point of a wire, in VASP (6 atoms): 68 s on 16 vCPUs (AMD EPYC).", "RPBE single point of a bulk crystal, in VASP (12 atoms): 593 s on 16 vCPUs (AMD EPYC)."]}